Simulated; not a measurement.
{"formula": "ReP4", "space_group": "Pbca", "property": "Bader charges", "method": {"name": "r²SCAN, with Bader's analysis of the density", "program": "our DFT code", "known_error": "In our tests on over 100 crystals, our DFT code's and VASP's mean charges of an element differed by 0.01 e in the median, and by about 0.3 e at most, in perchlorates, where our DFT code's match a calculation with all the electrons."}, "notes": ["Sites are numbered by element in the order of the structure's list, and are given only where an element's atoms differ by 0.05 e or more.", "A Bader charge is not an oxidation state: in a salt it's usually smaller, and in an alloy it also counts how the atoms share the space.", "Our own script averages the atoms' charges, and gives any maximum of the density on a bond between two like atoms of a non-metal or metalloid to those atoms.", "The values leave out spin–orbit coupling."], "structure": {"cell": {"a": 6.252, "b": 9.267, "c": 10.877}, "sites": [["Re", "8c", 0.1219, 0.1095, 0.0757], ["P", "8c", 0.0007, 0.2086, 0.4303], ["P", "8c", 0.0618, 0.2169, 0.7355], ["P", "8c", 0.1885, 0.5524, 0.7381], ["P", "8c", 0.2435, 0.5435, 0.4185]], "relaxed_in": "r²SCAN", "starting_structure": "a calculated one from the Materials Project"}, "values": {"mean_charges_e": {"Re": 0.52, "P": -0.13}, "charges_of_unlike_sites_e": {"P1": -0.15, "P2": -0.12, "P3": -0.05, "P4": -0.21}, "mean_basin_volumes_Å3": {"Re": 15.9, "P": 15.7}}, "ground_state": {"method": "r²SCAN", "program": "our DFT code", "energy_above_hull_meV_per_atom": 0, "magnetic_order": "none"}, "notes_on_the_results": {"notes": ["The remaining notes are on the crystal's structure and ground state.", "At its size, the gap in r²SCAN is typically 20 to 40% too narrow, by our tests, and can be under half the real one."]}, "run_times": {"this_property": ["Our DFT code, r²SCAN single point with Bader charges (40 atoms, 60 k-points): 33 s on 16 vCPUs (AMD EPYC)."]}}